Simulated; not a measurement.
{"formula": "Sr3Ti5O12", "space_group": "C2/c", "property": "magnetic ground state among collinear orders", "method": {"name": "r²SCAN+U (U = 1.4 eV on Ti)", "program": "dft", "known_error": "On oxides and halides with a U in our tests, it told rightly whether a magnet has a net moment or is an antiferromagnet in 158 of 184, missed measured ordered moments by 0.3 μB on average, and gave an order to 10 of 11 that really have none. Its competing phases and elements may have used any of our builds. Put on one zero, their energies agreed within 0.13 meV per atom in nine of ten, but about one magnetic run in fifty ended in another state."}, "notes": ["The moments are spins alone, and a site's is that within a sphere whose radius is about 0.4 of its atom's shortest bond.", "A label such as Ti3 counts that element's sites, in the structure's order.", "A U can give moments to a compound with one d electron that really has none, as it does the metal SrVO₃, and VO₂, whose ions really pair.", "With a U, an order of the d orbitals can distort a crystal far more than it really does."], "caution": "Some of these results are doubtful; see the notes after them.", "values": {"magnetic_order": "antiferromagnetic", "kind_of_order_is_decided_in_this_method": false, "net_moment_μB_per_formula_unit": 0.0, "site_moments_μB": {"Ti3": [0.69, -0.69], "Ti1": [0.69, -0.69], "Ti4": [0.69, -0.69], "Ti2": [0.69, -0.69]}, "list_of_orders": [{"order": "the ground state's order (spins opposed in all of the Ti3–Ti4 pairs at 5.58 Å, all of the Ti1–Ti1 pairs at 5.58 Å and all of the Ti1–Ti2 pairs at 5.59 Å)", "energy_meV_per_magnetic_atom": -0.1}, {"order": "spins opposed in all of the Ti3–Ti4 pairs at 5.58 Å, none of the Ti1–Ti1 pairs at 5.58 Å and half of the Ti1–Ti2 pairs at 5.59 Å", "energy_meV_per_magnetic_atom": -0.1}, {"order": "spins opposed in all of the Ti3–Ti4 pairs at 5.58 Å, all of the Ti1–Ti1 pairs at 5.58 Å and none of the Ti1–Ti2 pairs at 5.59 Å", "energy_meV_per_magnetic_atom": -0.1}, {"order": "parallel spins", "energy_meV_per_magnetic_atom": 0}]}, "structure": {"cell": {"a": 12.89, "b": 18.274, "c": 11.15, "beta": 125.16}, "sites": [["Sr", "4e", 0, 0.1251, 0.25], ["Sr", "4e", 0, 0.6257, 0.25], ["Sr", "8f", 0.0619, 0.3129, 0.1245], ["Sr", "8f", 0.1862, 0.0627, 0.8742], ["Ti", "4a", 0, 0, 0], ["Ti", "4b", 0, 0.5, 0], ["Ti", "4c", 0.25, 0.25, 0], ["Ti", "4d", 0.25, 0.25, 0.5], ["Ti", "8f", 0.0639, 0.1877, 0.6249], ["Ti", "8f", 0.1877, 0.4384, 0.3736], ["Ti", "8f", 0.2494, 0.1258, 0.2487], ["O", "8f", 0.0098, 0.094, 0.613], ["O", "8f", 0.0561, 0.2552, 0.916], ["O", "8f", 0.0892, 0.4009, 0.605], ["O", "8f", 0.0981, 0.21, 0.4883], ["O", "8f", 0.1105, 0.4939, 0.9166], ["O", "8f", 0.1356, 0.0519, 0.1979], ["O", "8f", 0.1361, 0.4443, 0.1809], ["O", "8f", 0.1428, 0.0408, 0.4911], ["O", "8f", 0.1467, 0.3449, 0.3856], ["O", "8f", 0.1858, 0.1985, 0.3002], ["O", "8f", 0.205, 0.192, 0.8129], ["O", "8f", 0.2343, 0.3459, 0.8996]], "relaxed_in": "r²SCAN+U (U = 1.4 eV on Ti)", "starting_structure": "a calculated one from the Alexandria database"}, "ground_state": {"method": "r²SCAN+U", "program": "dft", "energy_above_hull_meV_per_atom": 31}, "notes_on_the_results": {"notes": ["By their coarse meshes of k-points, the list's energies can be several meV off.", "The lowest orders that were compared lie within 1 meV per magnetic atom of each other, so in this method the crystal would order only below about 10 K, if at all, unless other pairs of spins couple more strongly.", "The crystal's structure is within 0.1 Å of space group Ia-3d.", "The crystal's relaxation began in space group Ia-3d with 80 atoms in the primitive cell, and didn't keep that symmetry.", "The magnetic order is undecided, since the lowest states are too close to rank with confidence. One of them has a net moment of 0.5 μB per formula unit, and the values are for another. Spins are opposed in all of the Ti1–Ti1 pairs at 5.58 Å and in all of the Ti2–Ti2 pairs at 5.58 Å.", "This is the lowest state found from 58 collinear starts. The list's distances and energies, per magnetic atom, are from rougher runs with fewer k-points, on the structure relaxed from parallel spins. With the full k-points, and relaxed only where that promised a gain, this state lies 0.1 meV per magnetic atom below parallel spins. Relaxing this order promised next to no gain, so its structure is the one to which the parallel start relaxed. In the rougher runs, an opposed order at −0.1 meV per magnetic atom has a gap in r²SCAN+U that is 0.16 eV wider than parallel spins'. The list leaves out further states, from −0.1 up. The atoms that count as magnetic here are 2/5 of the Ti.", "The electrons with a U may settle in several states, and this is the lowest that a search found in this cell. The orbitals with a U have less symmetry than the starting structure, and the atoms were free to follow."]}}